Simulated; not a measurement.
{"formula": "SnP3O9", "space_group": "P-6c2", "property": "relaxed structure and formation energy", "method": {"name": "r²SCAN", "program": "dft", "known_error": "On oxides and halides in our tests, it missed measured formation enthalpies by 0.07 eV per atom and volumes by 1% on average. Its competing phases and elements may have used any of our builds. Put on one zero, their energies agreed within 0.13 meV per atom in nine of ten, but about one magnetic run in fifty ended in another state."}, "notes": ["A learned potential took the relaxation's first steps, and DFT finished it. No distortion of lower symmetry was looked for, except any that an order of spins or orbitals brings, so the crystal may be unstable against one.", "The values with spin–orbit coupling rest on a further run, with no atom moved and the spins started along c. All the others leave it out.", "The hull is built from a list of measured and predicted phases of these elements, in the same method. Most of those were relaxed by a learned potential and then loosely by DFT, which in a few left the potential's cell as it was.", "A label such as O1 counts that element's sites, in the structure's order.", "The formation energy is relative to grey Sn, black P (measured enthalpies usually start from red P or else from white P, which lies higher) and O₂ molecules.", "The relaxed crystal is itself among the listed phases, one from the Materials Project.", "Its gap is called direct or indirect in the zone of the magnetic cell, which is twice as large as the crystal's primitive cell and folds its bands.", "r²SCAN can choose the wrong magnetic order, or give one to a crystal that really has none."], "caution": "Some of these results are doubtful; see the notes after them.", "values": {"formation_energy_eV_per_atom": -2.083, "energy_above_hull_meV_per_atom": 94, "cohesive_energy_eV_per_atom": 5.08, "band_gap_eV": 0.54, "gap_is_direct": false, "least_direct_gap_eV": 0.58, "density_g_per_cm3": 2.92, "volume_Å3_per_atom": 15.55, "magnetic_order": "antiferromagnetic", "kind_of_order_is_decided_in_this_method": true, "net_moment_μB_per_formula_unit": 0.0, "formation_energy_with_spin_orbit_eV_per_atom": -2.081, "band_gap_with_spin_orbit_eV": 0.53, "dimensions_of_bonding": 3, "is_polar": false, "nearest_neighbours_Å": {"P–O": 1.49, "Sn–O": 2.21}, "neighbours": {"Sn": "6 O at 2.21 Å [SnO₆ octahedron]", "P": "4 O (2 at 1.49, 1 at 1.59 and 1 at 1.60 Å)", "O1": "2 P at 1.59 and 1.60 Å (137° apart)", "O2": "1 P at 1.49 Å and 1 Sn at 2.21 Å (P–O–Sn 140°)"}, "lowest_mixture_of_other_formulas": [{"formula": "SnP2O7", "space_group": "P-1", "share_of_atoms": 0.769, "formation_energy_eV_per_atom": -2.238, "structure_is_from": "the Materials Project"}, {"formula": "P2O5", "space_group": "Pnma", "share_of_atoms": 0.215, "formation_energy_eV_per_atom": -2.118, "structure_is_from": "the Materials Project"}, {"formula": "P", "share_of_atoms": 0.015}], "energy_above_that_mixture_meV_per_atom": 94}, "structure": {"cell": {"a": 6.765, "c": 10.203}, "sites": [["Sn", "2a", 0, 0, 0], ["P", "6k", 0.1085, 0.3925, 0.25], ["O", "6k", 0.1021, 0.6247, 0.25], ["O", "12l", 0.2638, -0.0049, 0.1251]], "relaxed_in": "r²SCAN", "before_relaxation": {"source": "a calculated one from the Materials Project", "space_group": "P-6c2", "cell": {"a": 6.725, "c": 10.295}, "sites": [["Sn", "2a", 0, 0, 0], ["P", "6k", 0.0985, 0.3921, 0.25], ["O", "6k", 0.1014, 0.6325, 0.25], ["O", "12l", 0.2766, 0.0091, 0.1249]]}}, "notes_on_the_results": {"notes": ["Through its 6 O, Sn shares corners with 6 P. Through its 4 O, P shares corners with 2 Sn and 2 P (P–O–P 137°).", "Another structure of this formula, one from the Materials Project in space group P312, lies 61 meV per atom below the crystal. That structure has a formation energy of −2.144 eV per atom and 16.3 Å³ per atom, and is listed with 26 atoms in its primitive cell. On its own mesh of k-points, that structure's gap is 3.8 eV in r²SCAN.", "Where a spin is spread over several atoms, as here, the gap in r²SCAN was typically about half of HSE06's in our tests.", "By the formula's charges, its Sn has a partly filled s shell, so in the real crystal those ions may split into two valences, and have no moments. In our tests the lowest forms of BaBiO₃, SrBiO₃ and BiO₂ had two Bi sites and no moments."]}, "run_times": {"relaxation_and_ground_state": ["The learned potential PET-MAD, first guess at the structure, which DFT may not use (26 atoms): 11 s on 4 vCPUs (AMD EPYC).", "r²SCAN single point, 12 runs: from 9 s (26 atoms, 48 k-points, light settings) to 3.2 min (52 atoms, 72 k-points, spin-polarised) on 4 vCPUs, summing to 9.7 min.", "r²SCAN single point (26 atoms, 320 k-points): 17 s on 16 vCPUs (AMD EPYC).", "r²SCAN relaxation, 2 runs: 14 s (26 atoms, 75 k-points, 7 steps) and 23 s (52 atoms, 24 k-points, spin-polarised, 6 steps) on 16 vCPUs.", "r²SCAN single point with band energies, 2 runs (52 atoms, 72 k-points, spin-polarised): 79 s (bands at 7 k-points) and 2.1 min (bands at 55 k-points) on 16 vCPUs.", "r²SCAN single point with band energies (52 atoms, 72 k-points, bands at 24 k-points, spin-polarised): 5 s on one H100 GPU.", "r²SCAN single point with band energies (52 atoms, 72 k-points, bands at 5 k-points, spin-polarised): 4.9 min on 4 vCPUs (Intel Xeon Platinum 8488C).", "r²SCAN single point with band energies (52 atoms, 16 k-points, bands at 13 k-points, spin-polarised): 46 s on 16 vCPUs (Intel Xeon).", "r²SCAN+SOC single point with band energies (52 atoms, 16 k-points, bands at 13 k-points): 9.6 min on 16 vCPUs (AMD EPYC).", "Together these used 4.9 vCPU-hours and 5 s of an H100."]}}